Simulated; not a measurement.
{"formula": "NiPdSi", "space_group": "P-62m", "property": "band gap", "method": {"name": "HSE06, without phonons or spin–orbit coupling", "program": "dft", "known_error": "In our tests HSE06 closed several narrow gaps, of up to 0.3 eV, and an optical one of 0.75 eV. A zero can also be false where the real crystal has a lower symmetry."}, "notes": ["The remaining notes are on the crystal's structure and ground state.", "A real form can lie above another if it is made at high pressure or temperature. DFT can also misrank two forms, as r²SCAN puts rutile above anatase, and hcp Co above bcc."], "caution": "The crystal's structure or ground state is in some doubt; see the notes after the results.", "structure": {"cell": {"a": 6.086, "c": 3.489}, "sites": [["Ni", "3f", 0.2529, 0, 0], ["Pd", "3g", 0.5996, 0, 0.5], ["Si", "1b", 0, 0, 0.5], ["Si", "2c", "1/3", "2/3", 0]], "relaxed_in": "r²SCAN", "starting_structure": "a calculated one from the Materials Project"}, "values": {"band_gap_eV": 0.0}, "ground_state": {"method": "r²SCAN", "program": "dft", "energy_above_hull_meV_per_atom": 41, "band_gap_eV": 0.0, "magnetic_order": "none"}, "notes_on_the_results": {"notes": ["The remaining notes are on the crystal's structure and ground state.", "The crystal lies 41 meV per atom above another structure of this formula, one built by analogy with a form of NiPdGe, in space group P4/nmm."]}, "run_times": {"this_property": ["HSE06 single point with band energies (9 atoms, 200 k-points, bands at 2 k-points): 46 s on 16 vCPUs (AMD EPYC)."]}}